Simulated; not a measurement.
{"formula": "CuSbS2", "space_group": "Pnma", "property": "an insulator's quasiparticle gap, as photoemission measures it", "method": {"name": "G₀W₀, starting from the crystal as relaxed in r²SCAN+rVV10", "program": "dft", "settings": {"start": "PBE"}, "as_run": ["G₀W₀ from PBE, by the DFT code, on the structure that r²SCAN+rVV10 relaxed in the DFT code, with the screening's full dependence on frequency and without spin–orbit coupling or phonons."], "by_quantity": ["band gap, least direct gap: G₀W₀ from PBE"], "in_general": "One step of many-body perturbation theory corrects a starting functional's band edges for screened exchange and correlation. Excitons, phonons and spin–orbit coupling, which usually lower absorption edges, are left out. Started from r²SCAN it averaged 0.1 eV above 24 simple solids' measured gaps, and started from HSE06 0.3, scattering by 0.2. Those tests extrapolated the basis, where this calculation takes the DFT code's correction for it, and their errors needn't hold where compact d or f levels form a band edge. The DFT code calculates the quasiparticle levels. Our own scripts extrapolate them in k-points, apply the DFT code's correction for the incomplete basis, interpolate the corrections onto the crystal's denser bands, and for heavy atoms may estimate spin–orbit coupling from its effect in r²SCAN.", "caveats": ["One step of GW depends on its start. From PBE it usually leaves gaps too narrow, most with shallow filled d levels, or where it more than doubles PBE's gap."]}, "notes": ["G₀W₀ from PBE, by the DFT code, on the structure that r²SCAN+rVV10 relaxed in the DFT code, with the screening's full dependence on frequency and without spin–orbit coupling or phonons."], "caution": "Some of these results are doubtful; see the notes after them.", "values": {"band_gap_by_G₀W₀_from_PBE_in_eV": 1.59, "least_direct_gap_by_G₀W₀_from_PBE_in_eV": 1.61, "excess_of_the_least_direct_gap_over_the_band_gap_by_G₀W₀_from_PBE_in_eV": 0.03}, "structure": {"cell": {"a": 6.045, "b": 3.772, "c": 14.409}, "sites": [["Cu", "4c", 0.2458, 0.25, 0.1736], ["Sb", "4c", 0.2738, 0.25, 0.9364], ["S", "4c", 0.1216, 0.25, 0.3224], ["S", "4c", 0.378, 0.25, 0.5986]], "relaxed_in": "r²SCAN+rVV10", "starting_structure": "a measured one from the Crystallography Open Database"}, "notes_on_the_results": {"notes": ["Band gap by G₀W₀: 1.59 eV, indirect, from Γ to a point near k = (0.49, 0.47, 0.47). The least direct gap is 1.61 eV, at a point near k = (0.15, 0, 0). Other k-points, in another valley or along a flat band, lie so near an edge in energy that whether the gap is direct is too close to tell. Taken at face value, the conduction band is 0.02 eV higher at a point near k = (0.15, 0, 0) than at a point near k = (0.49, 0.47, 0.47). Here k is in the reciprocal axes of the conventional cell.", "In PBE, G₀W₀'s two edge states lie 0.77 eV apart. With bare exact exchange in place of PBE's exchange and correlation they would lie 9.2 eV apart, so screening takes back 7.6 eV. The quasiparticles' weights Z are 0.70 at the top and 0.76 at the bottom.", "Convergence: 18 k-points, with the screening and the empty bands cut off at 100 eV, give an unconverged 1.12 eV between the final edge states. Extrapolating the mesh, from 8 and 18 points, changes that by +0.06 eV. The DFT code's own correction for the incomplete basis, taken from two further runs on that finer mesh, one without it and one with it and with the program's own choice of bands and screening cutoff, changes those states' separation by +0.40 eV. An edge lies between the mesh's points, where the correction is interpolated. The numerical error is about ±0.26 eV, mostly from the basis. That error's share from the basis isn't measured for this crystal, but is taken as 40% of the correction, and at least 0.25 eV.", "The compact d levels of Cu converge very slowly with the basis in GW, so where they form a band edge, the gap rests on the DFT code's correction for that basis, and may be off by a few tenths of an eV. Spin–orbit coupling changes r²SCAN's gap by under 0.02 eV."], "on_the_method": {"caveats": ["The compact d levels of Cu converge very slowly with the basis in GW, so where they form a band edge, the gap rests on the DFT code's correction for that basis, and may be off by a few tenths of an eV.", "An edge lies between the mesh's points, where the correction is interpolated. The numerical error is about ±0.26 eV, mostly from the basis. That error's share from the basis isn't measured for this crystal, but is taken as 40% of the correction, and at least 0.25 eV."], "uncertainty_of_the_calculation": {"band gap": "0.26 eV"}}}, "run_times": {"this_calculation": ["G₀W₀@PBE quasiparticle energies with their ground state (16 atoms, 8 k-points, 838 bands, 100 eV screening cutoff): 4.3 min on 4 vCPUs (AMD EPYC).", "G₀W₀@PBE quasiparticle energies with their ground state (16 atoms, 18 k-points, 838 bands, 100 eV screening cutoff): 7.1 min on 16 vCPUs (Intel Xeon).", "G₀W₀@PBE quasiparticle energies without the basis correction, with their ground state (16 atoms, 18 k-points, 838 bands, 100 eV screening cutoff): 3.2 min on 4 vCPUs (Intel Xeon).", "G₀W₀@PBE quasiparticle energies with the basis correction, with their ground state (16 atoms, 18 k-points, 524 bands, 100 eV screening cutoff): 2.3 min on 4 vCPUs (Intel Xeon).", "r²SCAN+rVV10 single point with band energies (16 atoms, 30 k-points, bands at 7 k-points): 12 s on 4 vCPUs (AMD EPYC).", "r²SCAN single point, 2 runs (16 atoms): 7 s (30 k-points) and 17 s (120 k-points) on 4 vCPUs (AMD EPYC).", "r²SCAN single point with band energies (16 atoms, 30 k-points, bands at 56 k-points): 15 s on 16 vCPUs (Intel Xeon).", "r²SCAN single point with band energies, 5 runs (16 atoms, 30 k-points): from 9 s (bands at 3 k-points) to 15 s (bands at 29 k-points) on 4 vCPUs (AMD EPYC), summing to 63 s.", "r²SCAN+SOC single point with band energies (16 atoms, 30 k-points, with a search for the band edges over many further k-points): 7.5 min on 16 vCPUs (AMD EPYC).", "Together these used 4.7 vCPU-hours."]}}